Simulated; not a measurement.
{"formula": "InVO4", "space_group": "Cmcm", "property": "relaxed structure and ground state", "method": {"name": "HSEsol", "program": "dft", "in_general": "The crystal is relaxed with density functional theory in a plane-wave PAW code, using HSEsol, a hybrid of PBEsol with a quarter of exact exchange at short range, with spin. DFT starts from a learned potential's guess (PET-MAD or PET-OMat) where that lies near the starting structure, and from the starting structure too where the guess goes far. A few collinear magnetic orders are tried wherever a moment survives, and the relaxation keeps the starting symmetry unless such an order lowers it. All this is at 0 K, for perfectly ordered crystals, without zero-point energy, spin–orbit coupling, a Hubbard U or long-range dispersion forces. Here r²SCAN relaxes each crystal first and searches its magnetic orders. HSEsol then relaxes it again on a coarser k-mesh, and its energy is corrected to the usual mesh by the change that r²SCAN shows between the two. In HSE06, where we tested it, that leaves an error of about 2 meV per atom in an insulator, and up to 20 in a metal. Where both functionals give a crystal no moments and a gap of over 0.15 eV, and r²SCAN shows that the coarser mesh displaces its structure, that is corrected in the same way.", "caveats": ["HSEsol keeps HSE06's screening length, which HSE06's authors chose partly by its agreement with 13 solids' measured band gaps, and this crystal may have been among them."]}, "values": {"volume_Å3_per_atom": 13.23, "density_g_per_cm3": 4.8, "formation_energy_eV_per_atom": -2.173, "band_gap_eV": 4.88, "least_direct_gap_eV": 4.88, "magnetic_order": "none"}, "structure": {"cell": {"a": 5.681, "b": 8.475, "c": 6.597}, "sites": [["In", "4a", 0, 0, 0], ["V", "4c", 0, 0.3588, 0.25], ["O", "8f", 0, 0.2472, 0.0474], ["O", "8g", 0.2429, 0.9735, 0.25]], "relaxed_in": "HSEsol", "starting_structure": "a measured one from the Crystallography Open Database", "before_relaxation": {"space_group": "Cmcm", "cell": {"a": 5.765, "b": 8.542, "c": 6.592}, "sites": [["In", "4a", 0, 0, 0], ["V", "4c", 0, 0.3626, 0.25], ["O", "8f", 0, 0.2503, 0.0434], ["O", "8g", 0.2407, 0.9787, 0.25]]}}, "measured": ["Measured at an unlisted temperature: a = 5.765 Å, b = 8.542 Å and c = 6.592 Å (Touboul and Tolédano, Acta Crystallographica B 36, 240, 1980; COD 2106117). The relaxed volume is 2.2% smaller. In the measured cell, the relaxed fractional coordinates put every atom within 0.05 Å of its measured place."], "notes_on_the_results": {"notes": ["Relaxed InVO₄: space group Cmcm, 12 atoms in the primitive cell, 13.23 Å³ per atom, 4.80 g/cm³", "Neighbours: In has 6 O (2 at 2.12 and 4 at 2.16 Å) [InO₆ octahedron, angles 79 to 101°]. V has 4 O (2 at 1.64 and 2 at 1.75 Å) [VO₄ tetrahedron]. O1 has 1 V at 1.64 Å and 1 In at 2.12 Å (V–O–In 134°). O2 has 1 V at 1.75 Å and 2 In at 2.16 Å. The shortest In–In distance is 3.30 Å and In–V 3.46 Å.", "Formation energy: −2.173 eV per atom, from tetragonal In (space group I4/mmm), bcc V (space group Im-3m, ferromagnetic in the lowest state that our search found in HSEsol, unlike the real metal) and O₂ molecules.", "Magnetism: no moments.", "r²SCAN had relaxed the crystal to 13.56 Å³ per atom.", "Band gap (HSEsol): 4.88 eV, direct, at the zone-boundary point k = (0, 1, 0). On this structure r²SCAN's gap is 3.81 eV, and direct. Here k is in the reciprocal axes of the conventional cell."]}, "run_times": {"this_calculation": ["r²SCAN single point, 4 runs (12 atoms): from 6 s (60 k-points, spin-polarised) to 17 s (240 k-points) on 4 vCPUs, summing to 42 s.", "r²SCAN relaxation (12 atoms, 60 k-points, 9 steps): 12 s on 4 vCPUs (AMD EPYC 9R45).", "HSEsol relaxation (12 atoms, 3×3×3 k-mesh, 5 steps): 2.1 min on 16 vCPUs (AMD EPYC).", "r²SCAN single point with band energies, 2 runs (12 atoms, 60 k-points): 10 s (bands at 10 k-points) and 19 s (bands at 79 k-points) on 4 vCPUs (Intel Xeon).", "HSEsol single point with band energies (12 atoms, 45 k-points, bands at 1 k-point): 24 s on 16 vCPUs (Intel Xeon).", "Together these used 46 vCPU-minutes."]}}